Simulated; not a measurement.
{"formula": "SiC", "space_group": "P6_3mc", "property": "point defect", "of": {"defect": "Ti on Si's site"}, "method": {"name": "HSE06 supercell at one k-point, with the atoms relaxed from where r²SCAN left them after a search in PBEsol, and corrected for its size, with r²SCAN's changes of energy in a larger supercell of 156 atoms", "program": "VASP 6.6.1, with our DFT code for the band gap and the permittivities, and pydefect 0.10.1 for the correction", "known_error": "This sort of defect wasn't checked systematically, but donors' levels deeper than 0.1 eV were 0.3 eV from measured ones on average, and anion vacancies' 0.5 eV; those tests had no larger supercell and no relaxation in the hybrid."}, "notes": ["Charges from +2 to −4 were calculated, in a supercell of 64 atoms whose images lie 9.6 Å apart. There, at one mean-value k-point, away from Γ, VASP relaxed 27 defect structures with PBEsol, and then, with r²SCAN, the best at each charge that the defect held. A relaxation stops, often at its first step in the second functional, once it is predicted to gain under 4 meV more in the first or 8 meV in the second, and that gain is counted. One that runs out of steps may have up to 50 meV left. The size correction (after Kumagai and Oba) uses a static permittivity of 9.6 to 10.7 by axis.", "Where Ti has a partly filled d or f shell, its levels are less sure, since its starting structures and spins are r²SCAN's, and a hybrid too can misplace such a shell.", "An electron that might trap itself beside it wasn't sought. Only the nearest neighbours are listed, so longer bonds may be left out.", "The remaining notes are on the crystal's structure and ground state.", "The gap in r²SCAN is typically 20 to 30% too narrow, by our tests."], "caution": "Some of these results are doubtful; see the notes after them.", "values": {"host_band_gap_eV": 3.16, "stable_charges": [0, -1], "transition_levels": [{"charges": "0/-1", "above_valence_band_eV": 2.86, "below_conduction_band_eV": 0.3}], "capture_of_a_carrier": {"charge_before": -1, "captures": "hole", "zero_phonon_line_eV": 2.86, "relaxation_energy_eV": 0.36, "mean_phonon_energy_meV": 92, "huang_rhys_factor": 3.9, "classical_barrier_to_nonradiative_capture_eV": 4.34, "emission_peak_if_radiative_eV": 2.5, "emission_width_at_300_K_eV": 0.44}}, "measured": ["Measured on SiC (4H, P63mc): defect level below the conduction band 0.11 eV (for Ti, acceptor, electron trap, one of two levels).", "Measured on SiC (4H, P63mc): defect level below the conduction band 0.16 eV (for Ti, acceptor).", "Measured on SiC (4H, P63mc): defect level below the conduction band 0.12 eV (for Ti, acceptor).", "Measured on SiC (4H, P63mc): defect level below the conduction band 0.16 eV (single crystal, for Ti, ionized acceptor, cubic site).", "Measured on SiC (4H, P63mc): defect level below the conduction band 0.17 eV (for Ti, acceptor, electron trap, one of two levels)."], "structure": {"cell": {"a": 3.075, "c": 5.048}, "sites": [["Si", "2b", "1/3", "2/3", 0], ["C", "2b", "1/3", "2/3", 0.3758]], "relaxed_in": "r²SCAN", "starting_structure": "a measured one from the Crystallography Open Database"}, "ground_state": {"method": "r²SCAN", "program": "our DFT code", "energy_above_hull_meV_per_atom": 0, "magnetic_order": "none"}, "notes_on_the_results": {"notes": ["VASP then relaxed the perfect cell and five of the defect's structures in HSE06, on the same lattice. The perfect cell's atoms hardly moved. The valence-band top is the perfect cell's highest level, moved by r²SCAN's step from its k-point to the true top, and the gap of 3.2 eV is HSE06's by our DFT code.", "With r²SCAN, VASP also relaxed the states that are stable or nearly so in a larger supercell, of 156 atoms whose images lie 12.2 Å apart, and corrected them likewise. That changed their energies by +0.11 eV at 0 and +0.05 eV at −1. HSE06 wasn't run in that cell, and its energies at those charges are given the same changes.", "As the Fermi level rises through the gap, the defect's charge goes from 0 to −1. (0/−1) lies 2.86 eV above the valence-band top and 0.30 eV below the conduction-band bottom. No positive state was found to be stable in the gap.", "Counting from the valence-band top, the study from r²SCAN's energies, in the same gap, has (0/−1) at 3.09 eV.", "At a charge of 0, it has 4 C at 1.99 to 2.02 Å, where Si had 4 C at 1.89 Å. At a charge of −1, with one unpaired electron and 88% of the atoms' spin on one Ti, it has 4 C at 2.03 to 2.10 Å, where Si had 4 C at 1.89 Å.", "In HSE06 some of the charge is in a band at a charge of −3, so that state is left out.", "The defect's own relaxation in HSE06 gained 0.01 eV at 0, 0.00 eV at −1, 0.02 eV at −2 and 0.01 eV at −4.", "At a charge of −1 the defect can capture a hole from the valence-band top, which frees 2.86 eV. The atoms then move, by 0.6 amu^½ Å in mass-weighted distance, and give 0.36 eV to phonons, so the emission peaks at 2.50 eV. Of that relaxation, 0.11 eV is the correction for the cell's size, mostly for the ions' polarisation beyond it. The motion and its forces are only those within the cell. By the forces that set off that motion, the phonons' mean energy is 92 meV, and so the Huang–Rhys factor is 3.9. That makes the band 0.43 eV wide at half its height in the cold, and 0.44 eV at 300 K. The two states' parabolas cross 4.3 eV up, which is the classical barrier to capture without light. Any error in HSE06's gap passes into these energies. Stiff modes rule the phonons' mean energy, so the Huang–Rhys factor is a lower bound. In our one test, HSE06 put the emission of C in GaN 0.6 eV too low.", "HSE06 often makes so wide a gap too narrow, by a few tenths of an eV or, in the widest, by over 2 eV, so levels may lie further from one edge or both than is given, and one just inside the true gap may be missed.", "Another form of this crystal is 4 meV per atom lower, so this one may be unstable to a distortion that this supercell can't hold.", "The remaining notes are on the crystal's structure and ground state.", "Another structure of this formula is level with the crystal within the error of its estimate. The estimate rests on a stored DFT result in VASP's r²SCAN, shifted by a fit to the scale of our DFT code's r²SCAN. Only the shift depends on a structure that a learned potential relaxed."]}, "run_times": {"this_property": ["Our DFT code, r²SCAN single point (4 atoms, 320 k-points): 3 s on 4 vCPUs (AMD EPYC).", "Our DFT code, HSE06 single point with band energies (4 atoms, 320 k-points, bands at 1 k-point): 7 s on 16 vCPUs (AMD EPYC).", "Our DFT code, r²SCAN single point with band energies (4 atoms, 600 k-points, bands at 4 k-points): 3 s on 4 vCPUs (AMD EPYC).", "Our DFT code, r²SCAN DFPT Γ-point phonons, permittivity and Born charges with their ground state (4 atoms, 320 k-points, 320-point k-mesh for the density and further k-points of its own for the field's response): 12 s on 4 vCPUs (AMD EPYC).", "pydefect, finite-size charge corrections, 36 runs: 2 to 3 s each on 4 vCPUs, summing to 74 s.", "Its runs, timed or not, include those on the perfect crystal, and the semilocal search for the defect's structures."]}}